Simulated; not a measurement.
{"formula": "Zr2PTe", "space_group": "P6_3/mmc", "property": "electric field gradients and quadrupole couplings", "method": {"name": "r²SCAN", "program": "dft", "known_error": "In our tests on 74 crystals, 83 quadrupole couplings of various elements lay typically 10% from the measured ones, and within 25% four times in five, though small ones can be far off."}, "notes": ["The gradients are for atoms at rest. Vzz is the tensor's principal value of largest size. A coupling is the size of eQVzz/h, for the isotope's tabulated quadrupole moment Q (Stone, IAEA, INDC(NDS)-0833, 2021).", "Spin–orbit coupling is left out, which can move the gradients at and beside Te. In our tests it moved some heavy elements' by next to nothing, and Bi's in Bi₂Se₃ by over half."], "caution": "Some of these results are doubtful; see the notes after them.", "values": {"sites": {"Zr": {"Vzz_1e21_V_per_m2": 0.67, "asymmetry": 0.0, "Vzz_axis": "along c", "isotope": "91Zr", "quadrupole_coupling_size_MHz": 2.87, "highest_NQR_line_MHz": 0.861}, "P": {"Vzz_1e21_V_per_m2": 0.76, "asymmetry": 0.0}, "Te": {"Vzz_1e21_V_per_m2": 5.28, "asymmetry": 0.0}}}, "structure": {"cell": {"a": 3.901, "c": 13.12}, "sites": [["Zr", "4f", "1/3", "2/3", 0.5964], ["P", "2a", 0, 0, 0], ["Te", "2c", "1/3", "2/3", 0.25]], "relaxed_in": "r²SCAN", "starting_structure": "a guess, made by putting other elements into another crystal's structure, and relaxing or resizing it with learned potentials"}, "ground_state": {"method": "r²SCAN", "program": "dft", "energy_above_hull_meV_per_atom": 0, "magnetic_order": "none"}, "notes_on_the_results": {"notes": ["At P and Te, a coarser mesh of k-points may change the gradient by up to a quarter, or by 0.04 × 10²¹ V/m² where it is small."]}, "run_times": {"this_property": ["r²SCAN single point with electric field gradients (8 atoms, 3,087 k-points): 9 s on 16 vCPUs (AMD EPYC).", "r²SCAN single point with electric field gradients (8 atoms, 1,280 k-points): 16 s on 4 vCPUs (AMD EPYC).", "Together these used 3.5 vCPU-minutes."]}}